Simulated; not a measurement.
{"formula": "C16H12BrN", "space_group": "C2", "property": "Bader charges", "method": {"name": "r²SCAN+rVV10, with Bader's analysis of the density", "program": "our DFT code", "known_error": "In our tests on over 100 crystals, our DFT code's and VASP's mean charges of an element differed by 0.01 e in the median, and by about 0.3 e at most, in perchlorates, where our DFT code's match a calculation with all the electrons."}, "notes": ["Sites are numbered by element in the order of the structure's list, and are given only where an element's atoms differ by 0.05 e or more.", "A Bader charge is not an oxidation state: in a salt it's usually smaller, and in an alloy it also counts how the atoms share the space.", "Our own script averages the atoms' charges, and gives any maximum of the density on a bond between two like atoms of a non-metal or metalloid to those atoms.", "The remaining notes are on the crystal's structure and ground state.", "In a crystal of molecules, the gap in r²SCAN+rVV10 was typically 35 to 45% narrower than by G₀W₀ in our tests."], "structure": {"cell": {"a": 17.552, "b": 6.616, "c": 10.79, "beta": 99.97}, "sites": [["C", "4c", 0.0056, 0, 0.2526], ["C", "4c", 0.0075, 0.345, 0.8182], ["C", "4c", 0.0227, 0.1523, 0.1729], ["C", "4c", 0.0412, 0.0398, 0.6585], ["C", "4c", 0.0548, 0.3846, 0.7306], ["C", "4c", 0.0719, 0.2328, 0.6495], ["C", "4c", 0.1094, 0.4825, 0.5028], ["C", "4c", 0.122, 0.2844, 0.5553], ["C", "4c", 0.152, 0.1293, 0.4727], ["C", "4c", 0.1744, 0.6274, 0.1047], ["C", "4c", 0.1884, 0.426, 0.0803], ["C", "4c", 0.2071, 0.7197, 0.2165], ["C", "4c", 0.2094, 0.2176, 0.5758], ["C", "4c", 0.2288, 0.9073, 0.7155], ["C", "4c", 0.237, 0.3172, 0.172], ["C", "4c", 0.2434, 0.1101, 0.6924], ["H", "4c", 0.0061, 0.4652, 0.1208], ["H", "4c", 0.0303, 0.8503, 0.2486], ["H", "4c", 0.0597, 0.1214, 0.1047], ["H", "4c", 0.0518, 0.9206, 0.5947], ["H", "4c", 0.0777, 0.5359, 0.7238], ["H", "4c", 0.132, 0.9759, 0.4806], ["H", "4c", 0.1547, 0.1773, 0.3777], ["H", "4c", 0.1621, 0.3557, -0.0075], ["H", "4c", 0.1911, 0.8189, 0.6458], ["H", "4c", 0.1937, 0.8759, 0.2341], ["H", "4c", 0.2463, 0.3346, 0.5481], ["H", "4c", 0.2491, 0.1602, 0.154], ["N", "4c", 0.0999, 0.6438, 0.4616], ["Br", "4c", 0.1082, 0.7832, 0.9828]], "relaxed_in": "r²SCAN+rVV10", "starting_structure": "a measured one from the Crystallography Open Database"}, "values": {"mean_charges_e": {"C": 0.04, "H": 0.07, "N": -1.31, "Br": -0.08}, "charges_of_unlike_sites_e": {"C1": -0.04, "C2": -0.04, "C3": -0.05, "C4": -0.03, "C5": -0.04, "C6": -0.01, "C7": 0.95, "C8": 0.08, "C9": -0.06, "C10": -0.12, "C11": 0.01, "C12": 0.01, "C13": -0.03, "C14": -0.03, "C15": -0.03, "C16": 0.02, "H1": 0.06, "H2": 0.07, "H3": 0.06, "H4": 0.07, "H5": 0.05, "H6": 0.12, "H7": 0.08, "H8": 0.08, "H9": 0.06, "H10": 0.06, "H11": 0.07, "H12": 0.05}, "mean_basin_volumes_Å3": {"C": 10.7, "H": 6.5, "N": 21.9, "Br": 34.3}}, "ground_state": {"method": "r²SCAN+rVV10", "program": "our DFT code", "energy_above_hull_meV_per_atom": 270, "magnetic_order": "none"}, "run_times": {"this_property": ["Our DFT code, r²SCAN+rVV10 single point with Bader charges (60 atoms, 72 k-points): 43 s on 16 vCPUs (AMD EPYC)."]}}